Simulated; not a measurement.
{"formula": "Hf2CoZn", "space_group": "P4/mmm", "property": "orbital make-up of the electronic states", "method": {"name": "r²SCAN, with Löwdin's projections of the states", "program": "our DFT code", "known_error": "In our tests on 61 crystals, our DFT code and VASP agreed within 0.05 eV on a centre and 1 point on a share nine times in ten, but another choice of orbitals often changes a share by 10 to 60% of itself, and typically moves a centre by 0.1 eV, or by 0.3 for an early metal's d and 0.7 for a metal's p."}, "notes": ["Our DFT code projects the states on free atoms' orbitals, made orthogonal by Löwdin's method, and our own script averages over energy, so counts and shares are approximate.", "A shell's centre is the mean energy of the middle 80% of its filled states, over all its element's atoms, and its marks are the means around their 10% and 90% points. Its count includes its share of the bonds, so a formally empty shell has one too.", "In our tests against measurement (in arXiv:1505.05245 and arXiv:2007.11150), r²SCAN put the d states of Zn and Cd 1.6 to 3.2 eV too high.", "Energies are from the Fermi level, and states are counted down to −12 eV, or −17 for Hf 5d and Zn 3d. A shell may have gaps between its marks, so its centre is a mean and needn't be a level. Weight in a distant band can pull a mark far out, and the centre too.", "Densities of states are of both spins, and are converged to about 5%, except beside narrow peaks and in dips. Those at the Fermi level are averaged over about 0.1 eV, so beside a steep edge they take in its tail.", "The rest of the states lies in shells that aren't named, such as most elements' outer s, or in no orbital, as between the atoms. Most metals' empty p shells aren't projected on, so their neighbours' counts and shares take in part of that weight.", "These states are calculated without spin–orbit coupling, which would split Hf 5d.", "The remaining notes are on the crystal's structure and ground state.", "r²SCAN puts the magnetic metals Cr, Fe and Co too low in energy beside many of their compounds, so one that has been made can seem unstable, most of all where that element is among its competing phases.", "r²SCAN can give a metal moments that are too large, or that the real one lacks, and can choose the wrong order."], "structure": {"cell": {"a": 4.569, "c": 3.228}, "sites": [["Hf", "2e", 0, 0.5, 0.5], ["Co", "1a", 0, 0, 0], ["Zn", "1c", 0.5, 0.5, 0]], "relaxed_in": "r²SCAN", "starting_structure": "a calculated one from the Alexandria database"}, "values": {"filled_shells": {"Hf 5d": {"electrons_per_atom": 3.4, "centre_eV": -2.14, "lower_mark_eV": -5.0, "upper_mark_eV": -0.3}, "Co 3d": {"electrons_per_atom": 7.7, "centre_eV": -2.4, "lower_mark_eV": -3.7, "upper_mark_eV": -1.3}, "Zn 3d": {"electrons_per_atom": 9.9, "centre_eV": -7.46, "lower_mark_eV": -7.6, "upper_mark_eV": -7.3}}, "states_at_the_fermi_level_per_eV_per_atom": 0.76, "mean_states_per_eV_per_atom_in_ranges_from_the_fermi_level": {"−1.5 to 0 eV": 0.76, "−0.3 to 0 eV": 0.72, "0 to 0.3 eV": 0.62, "0 to 1.5 eV": 0.66}, "shares_at_the_fermi_level_percent": {"Hf 5d": 74, "Co 3d": 12, "Zn 3d": 1, "the rest": 13}, "states_at_the_fermi_level_per_eV_per_atom_of_its_element": {"Hf 5d": 1.12, "Co 3d": 0.38, "Zn 3d": 0.02}}, "ground_state": {"method": "r²SCAN", "program": "our DFT code", "energy_above_hull_meV_per_atom": 56, "magnetic_order": "antiferromagnetic"}, "notes_on_the_results": {"notes": ["Within 1.5 eV of the Fermi level the density of states, per eV and atom and averaged over about 0.1 eV, is highest (1.56) at the lower end of that range. Within 1.5 eV of the Fermi level it is lowest (0.14) at +0.55 eV."]}, "run_times": {"this_property": ["Our DFT code, r²SCAN single point with density of states (8 atoms, 352 k-points, 2,100-point k-mesh for the density of states, spin-polarised): 49 s on 16 vCPUs (Intel Xeon)."]}}